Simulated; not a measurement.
{"formula": "SrBi2Nb2O9", "space_group": "Cmc2_1", "property": "point defect", "of": {"defect": "Sn on Bi's site"}, "method": {"name": "DD-RSH-CAM supercell at one k-point, with the atoms held where r²SCAN left them after a search in PBEsol, and corrected for its size", "program": "VASP 6.6.1, with our DFT code for the band gap and the permittivities, and pydefect 0.10.1 for the correction", "known_error": "Seventeen donors' levels were 0.19 eV from measured ones on average, but the six deeper than 0.1 eV were 0.4 off and the worst 1.7."}, "notes": ["Charges from +1 to −1 were calculated, in a supercell of 112 atoms whose images lie 11.2 Å apart. There, at one mean-value k-point, away from Γ, VASP relaxed eight defect structures with PBEsol, and then, with r²SCAN, the best at each charge that the defect held. A relaxation stops, often at its first step in the second functional, once it is predicted to gain under 4 meV more in the first or 8 meV in the second, and that gain is counted. One that runs out of steps may have up to 50 meV left. The size correction (after Kumagai and Oba) uses a static permittivity of 49 to 185 by axis.", "Only the nearest neighbours are listed, so longer bonds may be left out."], "structure": {"cell": {"a": 24.981, "b": 5.573, "c": 5.591}, "sites": [["Sr", "4a", 0, 0.25, 0], ["Bi", "8b", 0.1998, 0.2188, 0.078], ["Nb", "8b", 0.0835, 0.2504, 0.4966], ["O", "4a", 0, 0.297, 0.4636], ["O", "8b", 0.0675, 0.0188, 0.7378], ["O", "8b", 0.0847, 0.4754, 0.1987], ["O", "8b", 0.1567, 0.1833, 0.4613], ["O", "8b", 0.2501, 0.479, 0.2829]], "relaxed_in": "r²SCAN", "starting_structure": "a calculated one from the Materials Project"}, "values": {"host_band_gap_eV": 4.33, "stable_charges": [1, -1], "transition_levels": [{"charges": "+1/-1", "above_valence_band_eV": 2.96, "below_conduction_band_eV": 1.37}]}, "ground_state": {"method": "r²SCAN", "program": "our DFT code", "energy_above_hull_meV_per_atom": 0, "magnetic_order": "none"}, "notes_on_the_results": {"notes": ["VASP then ran DD-RSH-CAM on three of the defect's structures and on the perfect cell, with the atoms held. Those are the states that were stable in r²SCAN or might become so, and the hybrid hasn't tested any other charge. The valence-band top is the perfect cell's highest level, moved by r²SCAN's step from its k-point to the true top, and the gap of 4.3 eV is DD-RSH-CAM's by our DFT code. These values leave out spin–orbit coupling, which widens the ground state's gap by 0.02 eV. DD-RSH-CAM's share of exact exchange falls from 100% at short range to 18% at long range, which is the inverse of the crystal's electronic permittivity, and is half way between at 0.4 Å. Where a band edge is made of d levels whose shell isn't full, DD-RSH-CAM's gap can be far too wide: by 1 to 3 eV in the monoxides from MnO to NiO (Liu et al., 2020, J. Phys.: Condens. Matter 32, 015502). In our tests it is 0.7 eV too wide in TiO₂, whose shell is empty, and in LiCoO₂, whose cobalt has no moment, it is 6.5 eV where HSE06 gives 4.2.", "As the Fermi level rises through the gap, the defect's charge goes from +1 to −1. (+1/−1) lies 2.96 eV above the valence-band top and 1.37 eV below the conduction-band bottom. It takes more than one electron at once (negative U), and there the charge 0 lies 0.18 eV higher.", "Counting from the valence-band top, the study from r²SCAN's energies, in HSE06's gap of 3.6 eV, has (+1/−1) at 2.47 eV. That puts (+1/−1) 1.17 eV below HSE06's conduction-band bottom.", "At a charge of −1, it has 6 O at 2.21 to 2.72 Å, where Bi had 6 O at 2.16 to 2.67 Å. At a charge of +1, it has 6 O at 2.04 to 2.32 Å, where Bi had 5 O at 2.16 to 2.57 Å, and lies 0.3 Å off the site.", "The remaining notes are on the crystal's structure and ground state.", "Without spin–orbit coupling, a wide gap in r²SCAN of an oxide of Bi is typically within about 10% of the measured edge of absorption."]}, "run_times": {"this_property": ["Our DFT code, r²SCAN DFPT permittivity and Born charges with their ground state (28 atoms, 48 k-points, further k-points of its own for the field's response): 33 s on 16 vCPUs (AMD EPYC).", "Our DFT code, RPA@r²SCAN dielectric matrix at one q-point with its ground state (28 atoms, 4 k-points, 1,623 empty bands, 150 eV screening cutoff): 99 s on 16 vCPUs (AMD EPYC).", "Our DFT code, DD-RSH-CAM single point (28 atoms, 36 k-points): 2.2 min on 16 vCPUs (AMD EPYC).", "Our DFT code, DD-RSH-CAM's screened stand-in single point with band energies (28 atoms, 36 k-points, bands at 1 k-point): 5.9 min on 16 vCPUs (AMD EPYC).", "Our DFT code, r²SCAN single point (28 atoms, 36 k-points): 16 s on 4 vCPUs (Intel Xeon 6975P-C).", "Our DFT code, HSE06 single point (28 atoms, 36 k-points): 2.2 min on 16 vCPUs (AMD EPYC).", "Our DFT code, HSE06 single point with band energies (28 atoms, 36 k-points, bands at 1 k-point): 3.3 min on 16 vCPUs (AMD EPYC).", "Our DFT code, r²SCAN single point with band energies (28 atoms, 72 k-points, bands at 4 k-points): 15 s on 16 vCPUs (AMD EPYC).", "Our DFT code, r²SCAN DFPT Γ-point phonons, permittivity and Born charges with their ground state (28 atoms, 48 k-points, further k-points of its own for the field's response): 3.0 min on 16 vCPUs (AMD EPYC).", "pydefect, finite-size charge corrections, 9 runs: 3 s each on 4 vCPUs (AMD EPYC), summing to 27 s.", "Its runs, timed or not, include those on the perfect crystal, and the semilocal search for the defect's structures."]}}